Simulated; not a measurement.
{"formula": "Na2CdGe2S6", "space_group": "Cc", "property": "relaxed structure and ground state", "method": {"name": "BLYP", "program": "dft", "in_general": "The crystal is relaxed with density functional theory in a plane-wave PAW code, using BLYP, a GGA functional, with spin. DFT starts from a learned potential's guess (PET-MAD or PET-OMat) where that lies near the starting structure, and from the starting structure too where the guess goes far. A few collinear magnetic orders are tried wherever a moment survives, and the relaxation keeps the starting symmetry unless such an order lowers it. All this is at 0 K, for perfectly ordered crystals, without zero-point energy, spin–orbit coupling, a Hubbard U or long-range dispersion forces."}, "structure": {"cell": {"a": 7.799, "b": 13.16, "c": 12.258, "beta": 100.99}, "sites": [["Na", "4a", 0, 0.0739, 0], ["Na", "4a", 0.0312, 0.2902, 0.6832], ["Cd", "4a", 0.0707, 0.2415, 0.3355], ["Ge", "4a", -0.0443, 0.6358, 0.5611], ["Ge", "4a", 0.2802, 0.0182, 0.8048], ["S", "4a", 0.0194, 0.0481, 0.3091], ["S", "4a", 0.0224, 0.4279, 0.8987], ["S", "4a", 0.2018, 0.3248, 0.1773], ["S", "4a", 0.2703, 0.18, 0.856], ["S", "4a", 0.2704, 0.2689, 0.5303], ["S", "4a", 0.3321, -0.0086, 0.6264]], "relaxed_in": "BLYP", "starting_structure": "a measured one from the Crystallography Open Database", "before_relaxation": {"space_group": "Cc", "cell": {"a": 7.312, "b": 12.672, "c": 11.528, "beta": 98.87}, "sites": [["Na", "4a", 0, 0.0115, 0], ["Na", "4a", 0.1003, 0.3, 0.6318], ["Cd", "4a", 0.1667, 0.2487, 0.2923], ["Ge", "4a", 0.0409, 0.6372, 0.5148], ["Ge", "4a", 0.3569, 0.0246, 0.7662], ["S", "4a", 0.0958, 0.0547, 0.2756], ["S", "4a", 0.1126, 0.4341, 0.8487], ["S", "4a", 0.3017, 0.3436, 0.1314], ["S", "4a", 0.3496, 0.1869, 0.8219], ["S", "4a", 0.3713, 0.2794, 0.4874], ["S", "4a", 0.3872, 0.0006, 0.5772]]}}, "values": {"volume_Å3_per_atom": 28.07, "density_g_per_cm3": 2.67, "formation_energy_eV_per_atom": -0.721, "band_gap_eV": 1.88, "least_direct_gap_eV": 1.88, "magnetic_order": "none"}, "measured": ["The calculation began from the structure of COD 7041835 (Li et al., Dalton Transactions, 2017, doi:10.1039/c7dt00087a)."], "notes_on_the_results": {"notes": ["Relaxed Na₂CdGe₂S₆: space group Cc, 22 atoms in the primitive cell, 28.07 Å³ per atom, 2.67 g/cm³", "Neighbours: Na1 has 4 S (3 at 2.81 to 2.88 and 1 at 3.31 Å) [NaS₄, all to one side, with angles of 70 to 133°; 1 more S at 3.78 Å]. Na2 has 5 S at 2.90 to 3.21 Å. Cd has 4 S (1 at 2.59, 1 at 2.60 and 2 at 2.62 Å) [CdS₄ tetrahedron, angles 104 to 113°]. Ge1 and Ge2 have 4 S at 2.22 to 2.34 Å [GeS₄ tetrahedron, angles 97 to 116°]. S1 and S3 have 1 Ge at 2.22 Å, 1 Cd at 2.59 to 2.60 Å and 1 Na at 2.87 to 2.97 Å. S2 has 2 Ge at 2.31 and 2.34 Å (108° apart) and 1 Na at 3.21 Å. S4 has 1 Ge at 2.23 Å, 1 Cd at 2.62 Å and 2 Na at 2.93 and 3.31 Å. S5 has 1 Ge at 2.26 Å, 1 Cd at 2.62 Å and 2 Na at 2.81 and 2.90 Å. S6 has 2 Ge at 2.33 and 2.34 Å (111° apart) and 2 Na at 2.88 and 3.08 Å. The shortest Na–Ge distance is 3.61 Å, Cd–Ge 3.68 Å and Ge–Ge 3.77 Å.", "DFT ends in this structure from a learned potential's guess, which lay near the starting structure.", "Formation energy: −0.721 eV per atom, from bcc Na (space group Im-3m), hcp Cd (space group P6_3/mmc), Ge (space group Fd-3m) and orthorhombic S₈ (space group Fddd).", "Magnetism: no moments survive from a start with parallel spins.", "Band gap (BLYP): 1.88 eV, direct, at Γ."]}, "run_times": {"this_calculation": ["The learned potential PET-MAD, first guess at the structure, which DFT may not use (22 atoms): 12 s on 4 vCPUs (AMD EPYC).", "BLYP single point, 2 runs (22 atoms): 27 s (63 k-points) and 56 s (24 k-points, spin-polarised) on 4 vCPUs.", "BLYP relaxation, 2 runs (22 atoms): 11 s (18 k-points, 2 steps) and 41 s (24 k-points, 13 steps) on 16 vCPUs.", "BLYP single point with band energies (22 atoms, 18 k-points, bands at 51 k-points): 15 s on 16 vCPUs (AMD EPYC).", "BLYP single point with band energies (22 atoms, 18 k-points, bands at 5 k-points): 33 s on 4 vCPUs (Intel Xeon).", "Together these used 26 vCPU-minutes."]}}